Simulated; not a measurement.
{"formula": "GdS2Br2", "space_group": "P-1", "property": "effective masses", "method": {"name": "r²SCAN+rVV10 without spin–orbit coupling or phonons, as the bare bands' conductivity masses, averaged over each edge's carriers at 300 K", "program": "The DFT code and BoltzTraP2 26.3.1"}, "notes": ["A carrier's mass is the harmonic mean over directions.", "The distance to the next band is the least at one k-point, among the states within 0.1 eV of the edge.", "Spin–orbit coupling on its heavy atoms can change the masses markedly.", "The moments are held in their order, which a real crystal may have lost at 300 K. Another order, even of nearly the same energy, can halve or double a heavy mass.", "Values are capped at 50 mₑ. A heavier mass is only rough, and the interpolation's noise can make it far too light.", "Coordinates of k are in the reciprocal axes of the conventional cell.", "The remaining notes are on the crystal's structure and ground state.", "The gap in r²SCAN+rVV10 is typically 20 to 30% too narrow, by our tests.", "r²SCAN+rVV10 can choose the wrong magnetic order, or give one to a crystal that really has none."], "caution": "Some of these results are doubtful; see the notes after them.", "values": {"electron_mass_mₑ": 8.5, "electron_masses_by_direction_mₑ": {"along a": 3.5, "at 4° from c": 17, "at 4° from the normal to the ac plane": "over 50"}, "electron_mass_within_layers_mₑ": 6.6, "electron_density_of_states_mass_mₑ": 13, "effective_density_of_conduction_states_at_300_K_per_cm3": 1.1e+21, "conduction_bottom_at": "near k = (−0.06, 0.15, 0.17)", "distance_to_the_next_conduction_band_of_its_spin_eV": 1.19, "hole_mass_mₑ": 29, "hole_masses_by_direction_mₑ": {"at 25° from c": 21, "at 26° from the normal to the bc plane": 32, "at 25° from b": 44}, "hole_mass_within_layers_mₑ": 34, "hole_density_of_states_mass_mₑ": 21, "effective_density_of_valence_states_at_300_K_per_cm3": 2.4e+21, "valence_top_at": "zone-boundary point k = (0.5, −0.5, 0.5)", "distance_to_the_next_valence_band_of_its_spin_eV": 0.4}, "structure": {"cell": {"a": 7.362, "b": 7.691, "c": 7.515, "alpha": 117.46, "beta": 89.3, "gamma": 118.65}, "sites": [["Gd", "2i", 0.1667, 0.3349, 0.4983], ["S", "2i", 0.0475, 0.1559, 0.7682], ["S", "2i", 0.2114, 0.9651, 0.4385], ["Br", "2i", 0.1453, 0.7187, 0.7822], ["Br", "2i", 0.413, 0.3893, 0.2164]], "relaxed_in": "r²SCAN+rVV10", "starting_structure": "a calculated one from the Alexandria database"}, "ground_state": {"method": "r²SCAN+rVV10", "program": "dft", "energy_above_hull_meV_per_atom": 66, "magnetic_order": "antiferromagnetic", "kind_of_order_is_decided_in_this_method": false}, "notes_on_the_results": {"notes": ["Electrons, whose edge lies at a point near k = (−0.06, 0.15, 0.17): 3.51 mₑ along a, 17.2 at 4° from c and 110 at 4° from the normal to the ac plane, with a harmonic mean of 8.52. Within the layers the mass runs from 3.51 mₑ along a to 52 at 28° from [110], with a harmonic mean of 6.57, or 6.56 with the heavier counted as 50. Their density-of-states mass, with all bands and valleys, is 12.5 mₑ. At the edge's own wavevector, the next band of its spin lies 1.29 eV higher. Among the states within 0.1 eV of the edge, that vertical distance falls to about 1.19 eV.", "The remaining notes are on the crystal's structure and ground state.", "The magnetic order is undecided, since the lowest states are too close to rank with confidence.", "The gap depends on the order: in r²SCAN+rVV10 and on the same k-points, another state, with a net moment of 7.0 μB per formula unit, has a gap that is 0.08 eV narrower."], "on_the_method": {"known_error": "We have no test on magnets or on bands as narrow as its electrons' and holes', whose masses depend strongly on the functional, and whose real carriers often hop as small polarons."}}, "run_times": {"this_property": ["r²SCAN+rVV10 single point with band energies, 5 runs (10 atoms, 5×5×5 k-mesh, spin-polarised): from 26 s (bands at 2 k-points) to 75 s (bands at 320 k-points) on 16 vCPUs (Intel Xeon), summing to 4.2 min.", "BoltzTraP2, band interpolation and Boltzmann transport (10 atoms, 6 bands, 366 irreducible k-points): 3 s on 4 vCPUs (AMD EPYC).", "Together these used 68 vCPU-minutes."]}}